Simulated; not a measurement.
{"formula": "K2SrNiF6", "space_group": "Pmmn", "property": "magnetic ground state among collinear orders", "method": {"name": "r²SCAN+U (U = 2.4 eV on Ni)", "program": "dft", "known_error": "On oxides and halides with a U in our tests, it told rightly whether a magnet has a net moment or is an antiferromagnet in 158 of 184, missed measured ordered moments by 0.3 μB on average, and gave an order to 10 of 11 that really have none. Its competing phases and elements may have used any of our builds. Put on one zero, their energies agreed within 0.13 meV per atom in nine of ten, but about one magnetic run in fifty ended in another state."}, "notes": ["The moments are spins alone, and a site's is that within a sphere whose radius is about 0.4 of its atom's shortest bond.", "In our tests on five chlorides and bromides, the gap in r²SCAN with a U was up to 1.5 eV too narrow. We have tested no fluoride, whose gap may be several eV too narrow."], "caution": "Some of these results are doubtful; see the notes after them.", "structure": {"origin_choice": 2, "cell": {"a": 5.926, "b": 8.632, "c": 6.434}, "sites": [["K", "4e", 0.25, 0.0272, 0.1979], ["Sr", "2a", 0.25, 0.25, 0.7102], ["Ni", "2b", 0.25, 0.75, 0.7828], ["F", "4e", 0.25, 0.5177, 0.7844], ["F", "4f", 0.5034, 0.25, 0.429], ["F", "4f", 0.5157, 0.25, 0.9888]], "relaxed_in": "r²SCAN+U (U = 2.4 eV on Ni)", "starting_structure": "a calculated one from the Alexandria database"}, "values": {"magnetic_order": "antiferromagnetic", "kind_of_order_is_decided_in_this_method": false, "net_moment_μB_per_formula_unit": 0.0, "site_moments_μB": {"Ni": [1.75, -1.75]}, "list_of_orders": [{"order": "the ground state's order (spins opposed in 1/3 of the Ni–Ni pairs at 5.93 Å, half at 6.38 Å and all at 6.43 Å)", "energy_meV_per_magnetic_atom": -0.3}, {"order": "spins opposed in none of the Ni–Ni pairs at 5.93 Å, all at 6.38 Å and all at 6.43 Å", "energy_meV_per_magnetic_atom": -0.3}, {"order": "spins opposed in 2/3 of the Ni–Ni pairs at 5.93 Å, none at 6.38 Å and all at 6.43 Å", "energy_meV_per_magnetic_atom": -0.2}, {"order": "spins opposed in 2/3 of the Ni–Ni pairs at 5.93 Å, half at 6.38 Å and none at 6.43 Å", "energy_meV_per_magnetic_atom": -0.2}, {"order": "parallel spins", "energy_meV_per_magnetic_atom": 0}]}, "ground_state": {"method": "r²SCAN+U", "program": "dft", "energy_above_hull_meV_per_atom": 78}, "notes_on_the_results": {"notes": ["By their coarse meshes of k-points, the list's energies can be several meV off.", "The lowest orders that were compared lie within 1 meV per magnetic atom of each other, so in this method the crystal would order only below about 10 K, if at all, unless other pairs of spins couple more strongly.", "The magnetic order is undecided, since the lowest states are too close to rank with confidence. One of them has a net moment of 2.0 μB per formula unit, and the values are for another. Spins are opposed in 1/3 of the Ni–Ni pairs at 5.93 Å and in half at 6.38 Å. The spins form alternating (011) layers, 5.2 Å apart.", "This is the lowest state found from nine collinear starts. The list's distances and energies, per Ni, are from rougher runs with fewer k-points, on the structure relaxed from parallel spins. With the full k-points, and relaxed only where that promised a gain, this state lies 0.3 meV per Ni below parallel spins. Relaxing this order promised next to no gain, so its structure is the one to which the parallel start relaxed. The list leaves out further states, from −0.1 up."]}}